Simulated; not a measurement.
{"formula": "C8H20N2O10", "space_group": "P2_1/c", "property": "orbital make-up of the electronic states", "method": {"name": "r²SCAN+rVV10, with Löwdin's projections of the states", "program": "our DFT code", "known_error": "In our tests on 61 crystals, our DFT code and VASP agreed within 0.05 eV on a centre and 1 point on a share nine times in ten, but another choice of orbitals often changes a share by 10 to 60% of itself, and typically moves a centre by 0.1 eV, or by 0.3 for an early metal's d and 0.7 for a metal's p."}, "notes": ["Our DFT code projects the states on free atoms' orbitals, made orthogonal by Löwdin's method, and our own script averages over energy, so counts and shares are approximate.", "A shell's centre is the mean energy of the middle 80% of its filled states, over all its element's atoms, and its marks are the means around their 10% and 90% points. Its count includes its share of the bonds, so a formally empty shell has one too.", "Energies are from the valence-band top, and states are counted down to −12 eV. A shell may have gaps between its marks, so its centre is a mean and needn't be a level. Weight in a distant band can pull a mark far out, and the centre too.", "The shares of the highest filled and the lowest empty state are means over any states that are degenerate with them. Those within 0.3 eV can differ, since a flatter band nearby can outweigh that state.", "The rest of the states lies in shells that aren't named, such as most elements' outer s, or in no orbital, as between the atoms.", "The remaining notes are on the crystal's structure and ground state.", "In a crystal of molecules, the gap in r²SCAN+rVV10 was typically 35 to 45% narrower than by G₀W₀ in our tests."], "caution": "Some of these results are doubtful; see the notes after them.", "structure": {"cell": {"a": 4.843, "b": 11.035, "c": 12.811, "beta": 106.8}, "sites": [["C", "4e", 0.0166, 0.152, 0.3956], ["C", "4e", 0.0951, 0.5268, 0.4663], ["C", "4e", 0.3956, 0.1719, 0.729], ["C", "4e", 0.4674, 0.7117, 0.8568], ["H", "4e", 0.0194, 0.1277, 0.3132], ["H", "4e", 0.0522, 0.2496, 0.4073], ["H", "4e", 0.1902, 0.102, 0.4531], ["H", "4e", 0.162, 0.182, 0.6974], ["H", "4e", 0.2649, 0.6347, 0.0197], ["H", "4e", 0.3426, 0.017, 0.8094], ["H", "4e", 0.318, 0.5352, 0.6975], ["H", "4e", 0.4238, 0.6479, 0.4492], ["H", "4e", 0.4169, 0.5108, 0.1913], ["H", "4e", 0.4733, 0.2295, 0.801], ["O", "4e", 0.051, 0.0076, 0.87], ["O", "4e", 0.2588, 0.6183, 0.0941], ["O", "4e", 0.2843, 0.6022, 0.5159], ["O", "4e", 0.3033, 0.6444, 0.8875], ["O", "4e", 0.4585, 0.1798, 0.1079], ["N", "4e", 0.4656, 0.0448, 0.7597]], "relaxed_in": "r²SCAN+rVV10", "starting_structure": "a measured one from the Crystallography Open Database"}, "values": {"filled_shells": {"C 2p": {"electrons_per_atom": 2.4, "centre_eV": -5.19, "lower_mark_eV": -8.4, "upper_mark_eV": -2.3}, "H 1s": {"electrons_per_atom": 0.6, "centre_eV": -5.96, "lower_mark_eV": -10.6, "upper_mark_eV": -2.0}, "O 2p": {"electrons_per_atom": 4.7, "centre_eV": -3.28, "lower_mark_eV": -7.5, "upper_mark_eV": -0.5}, "N 2p": {"electrons_per_atom": 3.9, "centre_eV": -6.76, "lower_mark_eV": -8.5, "upper_mark_eV": -3.6}}, "shares_within_0.3_eV_of_the_valence_band_top_percent": {"O 2p": 82, "C 2p": 8, "N 2p": 3, "H 1s": 2, "the rest": 6}, "shares_within_0.3_eV_of_the_conduction_band_bottom_percent": {"C 2p": 47, "O 2p": 46, "H 1s": 1, "the rest": 5}, "shares_of_the_highest_filled_state_percent": {"O 2p": 79, "C 2p": 10, "N 2p": 3, "H 1s": 2, "the rest": 6}, "shares_of_the_lowest_empty_state_percent": {"C 2p": 47, "O 2p": 45, "H 1s": 2, "the rest": 6}}, "ground_state": {"method": "r²SCAN+rVV10", "program": "our DFT code", "energy_above_hull_meV_per_atom": 130, "magnetic_order": "none"}, "notes_on_the_results": {"notes": ["What a shell has below the lowest energy that is counted, as in the 2s bands of N, O and F, is left out, so its count can be short. That limit may run through a band here, so the marks and centres of H 1s may depend on it.", "The remaining notes are on the crystal's structure and ground state.", "Its volume ends 7% smaller than in the measured structure from which it began. The calculation leaves out thermal and zero-point expansion."]}, "run_times": {"this_property": ["Our DFT code, r²SCAN+rVV10 single point with density of states (80 atoms, 45 k-points, 300-point k-mesh for the density of states): 81 s on 16 vCPUs (AMD EPYC)."]}}